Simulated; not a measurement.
{"material": "Ag₃Sb on β-Ga₂O₃(100)", "family": "contacts to zinc oxide and gallium oxide", "design": {"semiconductor": "beta-Ga2O3", "face": "(100)", "contact": "Ag3Sb"}, "name": "Ag₃Sb on β-Ga₂O₃(100)", "semiconductor": "beta-Ga2O3", "semiconductor_face": "(100)", "contact": "Ag3Sb", "contact_structure": "relaxed from COD 1510041", "contact_space_group": "Pmmn", "spin": "none, so any magnetic order is left out", "terminating_element": null, "segregated_element": null, "method": "Periodic cells of alternating semiconductor and contact, each with two interfaces and its own orientation of the contact, which takes the strain. The learned potential PET-MAD chose each cell's endings and arrangement. The DFT code then relaxed all but the semiconductor's middle in r²SCAN (PAW, 480 eV). A barrier joins r²SCAN's Fermi level to the bulk's HSE06 band edges through the electrostatic potential in that middle. It and the interface energy are means of the cell's two interfaces. The interface energy is against the bulk semiconductor and the strained contact, whose strain energy is the learned potential's, at the chemical potentials given, which are in the middle of any range that is left free, and against the pure element for any added atoms. That with no reservoir has each cell at the potentials that favour it least, of those that the two crystals allow. A relaxation has settled once its forces are under 0.12 eV/Å and the next step promises under 0.03 eV, or once they are under 0.35 eV/Å and two steps have gained under 0.03 eV.", "check_against_measurements": {"summary": "This method failed its comparison with measurements on such contacts. Against published electron barriers of 28 contacts on ZnO and β-Ga₂O₃, it was 0.57 eV off (root mean square), and 0.28 eV too low on average. The difference between two contacts was 0.75 eV off, which is worse than the 0.25 eV of predicting none, as it makes barriers vary with the metal far more than measured ones do. Compounds and interface energies are unchecked. That comparison came before the search was made to favour stoichiometric faces, and a rerun of most of its cases was still worse than predicting none. The calculated gaps of ZnO and β-Ga₂O₃ are only 2.50 and 4.19 eV, against a measured 3.35 (as quoted in Allen's thesis, University of Canterbury, 2008) and 4.88 (as quoted by Mock et al., Physical Review B 96, 245205, 2017), so hole barriers are probably too low. So these values are this method's, and aren't known to be a real contact's.", "properties": {}}, "notes": ["with one cell, the barrier is that of the arrangement found, and another search could give a different one", "every interface is clean and at 0 K; the search lets the outer 3 to 4 Å of each crystal mix, which for a reactive metal can take up most or all of the contact, as that may be only 11 Å thick", "the search is short and can miss the lowest arrangement, and the barriers have no image lowering or band bending", "the k-mesh is shifted to leave out the zone's centre, so states at a band's very edge aren't sampled; a negative barrier means that the Fermi level lies in the band, and its size is rough", "in choosing the cells, any more or less O than a stoichiometric face has was priced at whichever end of the semiconductor's range of chemical potentials favours it least"], "caution": "Some of these results are doubtful; see the notes after them.", "electron_barrier_eV": 0.66, "hole_barrier_eV": 3.53, "hse06_band_gap_eV": 4.19, "interface_energy_J_per_m2": 0.93, "interface_energy_with_no_reservoir_J_per_m2": 0.93, "values_are": "means over the cells", "cells_without_a_result": 0, "barrier_standard_error_eV": 0.27, "barrier_standard_error_is": "from the 0.27 eV by which such a contact's cells usually scatter", "chemical_potentials_against_the_elements_eV": {"Ga": -2.62, "O": -1.73, "Ag": 0.04, "Sb": 0.04}, "cells": [{"contact_face": "(001)", "contact_strains_percent": [-3.2, -6.7], "area_angstrom2": 52.9, "formula": "Ag36Ga48O72Sb12", "electron_barrier_eV": 0.66, "hole_barrier_eV": 3.53, "interface_energy_J_per_m2": 0.93, "k_mesh": [6, 4, 1], "largest_force_eV_per_angstrom": 0.108, "relaxation_settled": true, "thickest_mixed_layer_angstrom": 0.0, "contact_atoms": 48, "contact_atoms_over_3.6_angstrom_from_the_semiconductors": 40, "structure_from_the_learned_potential": {"lattice_angstrom": [[0.0, 5.808, 0.0], [-9.115, 0.0, 0.0], [2.943, -1.126, 42.852]], "species": ["Ag", "Ag", "Ag", "Ag", "Ag", "Ag", "Ag", "Ag", "Ag", "Ag", "Sb", "Sb", "O", "O", "O", "O", "O", "O", "Ga", "Ga", "Ga", "Ga", "Ga", "Ga", "O", "O", "O", "O", "O", "O", "Ga", "Ga", "Ga", "Ga", "Ga", "Ga", "O", "O", "O", "O", "O", "O", "O", "O", "O", "O", "O", "O", "Ga", "Ga", "Ga", "Ga", "Ga", "Ga", "O", "O", "O", "O", "O", "O", "Ga", "Ga", "Ga", "Ga", "Ga", "Ga", "O", "O", "O", "O", "O", "O", "O", "O", "O", "O", "O", "O", "Ga", "Ga", "Ga", "Ga", "Ga", "Ga", "O", "O", "O", "O", "O", "O", "Ga", "Ga", "Ga", "Ga", "Ga", "Ga", "O", "O", "O", "O", "O", "O", "O", "O", "O", "O", "O", "O", "Ga", "Ga", "Ga", "Ga", "Ga", "Ga", "O", "O", "O", "O", "O", "O", "Ga", "Ga", "Ga", "Ga", "Ga", "Ga", "O", "O", "O", "O", "O", "O", "Sb", "Sb", "Ag", "Ag", "Ag", "Ag", "Ag", "Ag", "Ag", "Ag", "Ag", "Ag", "Ag", "Ag", "Sb", "Sb", "Sb", "Sb", "Ag", "Ag", "Ag", "Ag", "Ag", "Ag", "Ag", "Ag", "Ag", "Ag", "Ag", "Ag", "Sb", "Sb", "Sb", "Sb", "Ag", "Ag"], "cartesian_positions_angstrom": [[-8.265, 5.711, -16.502], [-3.687, 5.71, -16.499], [-3.687, 2.812, -16.468], [-8.266, 2.811, -16.474], [-1.42, 5.74, -14.773], [-1.419, 2.83, -14.746], [-5.976, 5.724, -14.816], [-5.978, 2.847, -14.79], [-8.223, 1.369, -13.727], [-3.734, 1.369, -13.732], [-3.7, 4.278, -13.829], [-8.253, 4.281, -13.839], [-1.518, 1.687, -11.033], [-1.516, 4.219, -10.967], [-7.602, 1.666, -11.078], [-4.547, 1.669, -11.075], [-7.587, 4.197, -10.939], [-4.569, 4.2, -10.943], [-0.017, 2.953, -10.724], [-3.024, 2.957, -10.728], [-6.074, 2.937, -10.726], [-1.518, 0.063, -10.084], [-4.556, 0.056, -10.083], [-7.594, 0.055, -10.08], [-3.039, 0.076, -9.046], [0.003, 0.078, -9.045], [-6.075, 0.089, -9.046], [0.002, 2.898, -8.842], [-3.039, 2.899, -8.844], [-6.076, 2.888, -8.846], [-1.519, 2.944, -7.805], [-4.557, 2.945, -7.804], [-7.594, 2.945, -7.802], [-3.038, 5.77, -7.061], [0.0, 5.77, -7.06], [-6.076, 5.773, -7.058], [-1.518, 4.57, -6.996], [-4.557, 4.571, -6.996], [-7.593, 4.571, -6.996], [-1.518, 1.344, -6.885], [-4.555, 1.346, -6.883], [-7.596, 1.345, -6.882], [-3.038, 0.155, -5.064], [0.001, 0.155, -5.064], [-6.076, 0.156, -5.062], [-3.038, 2.77, -4.931], [0.0, 2.77, -4.931], [-6.076, 2.77, -4.931], [-1.519, 1.561, -4.864], [-7.596, 1.561, -4.864], [-4.557, 1.561, -4.864], [-3.038, 4.38, -4.054], [0.0, 4.38, -4.054], [-6.076, 4.38, -4.054], [-1.519, 4.423, -3.02], [-7.596, 4.423, -3.02], [-4.557, 4.423, -3.02], [-1.519, 1.426, -2.931], [-7.596, 1.426, -2.931], [-4.557, 1.426, -2.931], [0.0, 1.469, -1.897], [-6.076, 1.469, -1.897], [-3.038, 1.469, -1.897], [-1.519, 4.288, -1.087], [-7.596, 4.288, -1.087], [-4.557, 4.288, -1.087], [0.0, 3.079, -1.02], [-6.076, 3.079, -1.02], [-3.038, 3.079, -1.02], [0.0, 5.69, -0.913], [-6.076, 5.69, -0.913], [-3.038, 5.69, -0.913], [-1.519, 4.504, 0.913], [-7.596, 4.504, 0.913], [-4.557, 4.504, 0.913], [-1.519, 1.308, 1.02], [-7.596, 1.308, 1.02], [-4.557, 1.308, 1.02], [0.0, 0.099, 1.087], [-6.076, 0.099, 1.087], [-3.038, 0.099, 1.087], [-1.519, 2.918, 1.897], [-7.596, 2.918, 1.897], [-4.557, 2.918, 1.897], [0.0, 2.961, 2.931], [-6.076, 2.961, 2.931], [-3.038, 2.961, 2.931], [0.0, 5.772, 3.02], [-6.076, 5.772, 3.02], [-3.038, 5.772, 3.02], [-7.596, 0.006, 4.054], [-4.557, 0.006, 4.054], [-1.519, 0.006, 4.054], [0.0, 2.826, 4.864], [-6.076, 2.826, 4.864], [-3.038, 2.826, 4.864], [-7.596, 1.616, 4.931], [-4.557, 1.616, 4.931], [-1.519, 1.616, 4.931], [-7.596, 4.232, 5.065], [-4.558, 4.231, 5.064], [-1.518, 4.231, 5.064], [-3.038, 3.041, 6.881], [-6.078, 3.041, 6.885], [-9.113, 3.041, 6.885], [-3.039, 5.622, 6.998], [-9.117, 5.625, 6.999], [-6.077, 5.625, 6.998], [-4.56, 4.424, 7.058], [-1.519, 4.424, 7.058], [-7.597, 4.426, 7.062], [-3.037, 1.442, 7.799], [-9.11, 1.443, 7.809], [-6.079, 1.443, 7.808], [-1.52, 1.493, 8.842], [-4.555, 1.493, 8.842], [-7.594, 1.483, 8.852], [-4.558, 4.299, 9.044], [-1.521, 4.299, 9.044], [-7.596, 4.308, 9.047], [-3.039, 4.339, 10.076], [-0.001, 4.325, 10.087], [-6.077, 4.325, 10.087], [-1.503, 1.446, 10.72], [-4.572, 1.446, 10.72], [-7.597, 1.423, 10.74], [-3.037, 0.198, 10.937], [-0.016, 0.172, 10.956], [-6.058, 0.174, 10.955], [-3.04, 2.728, 11.08], [0.004, 2.707, 11.052], [-6.084, 2.705, 11.05], [-7.587, 0.154, 13.79], [-3.03, 0.121, 13.845], [-7.589, 3.068, 13.734], [-3.033, 3.043, 13.687], [-0.758, 1.585, 14.742], [-5.3, 1.584, 14.742], [-0.755, 4.498, 14.78], [-5.306, 4.498, 14.779], [-7.587, 1.602, 16.421], [-3.03, 1.609, 16.459], [-3.03, 4.511, 16.502], [-7.587, 4.52, 16.466], [-0.751, 0.164, 17.524], [-5.309, 0.164, 17.524], [-0.739, 3.06, 17.581], [-5.323, 3.06, 17.581], [-3.03, 0.218, 19.53], [-7.588, 0.217, 19.517], [-3.031, 3.125, 19.522], [-7.588, 3.124, 19.55], [-0.752, 4.584, 20.554], [-5.311, 4.585, 20.554], [-0.752, 1.679, 20.564], [-5.31, 1.679, 20.565], [-3.031, 4.564, 22.259], [-7.589, 4.567, 22.267], [-3.032, 1.663, 22.268], [-7.589, 1.66, 22.276], [-0.758, 0.212, 23.288], [-5.306, 0.212, 23.29], [-0.754, 3.118, 23.303], [-5.31, 3.118, 23.301], [-3.03, 0.235, 25.257], [-7.591, 0.234, 25.231], [-3.033, 3.134, 25.292], [-7.59, 3.134, 25.302]]}, "structure_relaxed_in_r2scan": {"lattice_angstrom": [[0.0, 5.808, 0.0], [-9.115, 0.0, 0.0], [2.94, -1.108, 43.009]], "species": ["Ag", "Ag", "Ag", "Ag", "Ag", "Ag", "Ag", "Ag", "Ag", "Ag", "Sb", "Sb", "O", "O", "O", "O", "O", "O", "Ga", "Ga", "Ga", "Ga", "Ga", "Ga", "O", "O", "O", "O", "O", "O", "Ga", "Ga", "Ga", "Ga", "Ga", "Ga", "O", "O", "O", "O", "O", "O", "O", "O", "O", "O", "O", "O", "Ga", "Ga", "Ga", "Ga", "Ga", "Ga", "O", "O", "O", "O", "O", "O", "Ga", "Ga", "Ga", "Ga", "Ga", "Ga", "O", "O", "O", "O", "O", "O", "O", "O", "O", "O", "O", "O", "Ga", "Ga", "Ga", "Ga", "Ga", "Ga", "O", "O", "O", "O", "O", "O", "Ga", "Ga", "Ga", "Ga", "Ga", "Ga", "O", "O", "O", "O", "O", "O", "O", "O", "O", "O", "O", "O", "Ga", "Ga", "Ga", "Ga", "Ga", "Ga", "O", "O", "O", "O", "O", "O", "Ga", "Ga", "Ga", "Ga", "Ga", "Ga", "O", "O", "O", "O", "O", "O", "Sb", "Sb", "Ag", "Ag", "Ag", "Ag", "Ag", "Ag", "Ag", "Ag", "Ag", "Ag", "Ag", "Ag", "Sb", "Sb", "Sb", "Sb", "Ag", "Ag", "Ag", "Ag", "Ag", "Ag", "Ag", "Ag", "Ag", "Ag", "Ag", "Ag", "Sb", "Sb", "Sb", "Sb", "Ag", "Ag"], "cartesian_positions_angstrom": [[-8.244, 5.704, -16.597], [-3.7, 5.702, -16.602], [-3.701, 2.768, -16.581], [-8.242, 2.764, -16.587], [-1.416, 5.683, -14.9], [-1.412, 2.749, -14.89], [-5.97, 5.675, -14.88], [-5.972, 2.778, -14.869], [-8.222, 1.317, -13.831], [-3.72, 1.316, -13.871], [-3.663, 4.217, -13.924], [-8.277, 4.221, -13.95], [-1.519, 1.699, -10.986], [-1.516, 4.222, -10.921], [-7.598, 1.677, -11.008], [-4.558, 1.682, -11.001], [-7.582, 4.199, -10.873], [-4.578, 4.204, -10.876], [-0.008, 2.963, -10.728], [-3.034, 2.967, -10.739], [-6.076, 2.944, -10.702], [-1.519, 0.07, -10.075], [-4.56, 0.065, -10.059], [-7.595, 0.062, -10.057], [-3.036, 0.079, -9.01], [-0.003, 0.08, -9.008], [-6.078, 0.089, -8.999], [0.001, 2.909, -8.823], [-3.039, 2.912, -8.829], [-6.078, 2.898, -8.806], [-1.521, 2.95, -7.809], [-4.552, 2.951, -7.801], [-7.601, 2.951, -7.796], [-3.037, 5.768, -7.06], [-0.003, 5.768, -7.058], [-6.076, 5.769, -7.054], [-1.52, 4.565, -6.955], [-4.557, 4.568, -6.955], [-7.597, 4.569, -6.953], [-1.52, 1.348, -6.862], [-4.554, 1.348, -6.859], [-7.599, 1.347, -6.857], [-3.037, 0.164, -5.034], [-0.002, 0.164, -5.034], [-6.076, 0.164, -5.033], [-3.038, 2.77, -4.931], [0.0, 2.77, -4.931], [-6.076, 2.77, -4.931], [-1.519, 1.561, -4.864], [-7.596, 1.561, -4.864], [-4.557, 1.561, -4.864], [-3.038, 4.38, -4.054], [0.0, 4.38, -4.054], [-6.076, 4.38, -4.054], [-1.519, 4.423, -3.02], [-7.596, 4.423, -3.02], [-4.557, 4.423, -3.02], [-1.519, 1.426, -2.931], [-7.596, 1.426, -2.931], [-4.557, 1.426, -2.931], [0.0, 1.469, -1.897], [-6.076, 1.469, -1.897], [-3.038, 1.469, -1.897], [-1.519, 4.288, -1.087], [-7.596, 4.288, -1.087], [-4.557, 4.288, -1.087], [0.0, 3.079, -1.02], [-6.076, 3.079, -1.02], [-3.038, 3.079, -1.02], [0.0, 5.69, -0.913], [-6.076, 5.69, -0.913], [-3.038, 5.69, -0.913], [-1.519, 4.504, 0.913], [-7.596, 4.504, 0.913], [-4.557, 4.504, 0.913], [-1.519, 1.308, 1.02], [-7.596, 1.308, 1.02], [-4.557, 1.308, 1.02], [0.0, 0.099, 1.087], [-6.076, 0.099, 1.087], [-3.038, 0.099, 1.087], [-1.519, 2.918, 1.897], [-7.596, 2.918, 1.897], [-4.557, 2.918, 1.897], [0.0, 2.961, 2.931], [-6.076, 2.961, 2.931], [-3.038, 2.961, 2.931], [0.0, 5.772, 3.02], [-6.076, 5.772, 3.02], [-3.038, 5.772, 3.02], [-7.596, 0.006, 4.054], [-4.557, 0.006, 4.054], [-1.519, 0.006, 4.054], [0.0, 2.826, 4.864], [-6.076, 2.826, 4.864], [-3.038, 2.826, 4.864], [-7.596, 1.616, 4.931], [-4.557, 1.616, 4.931], [-1.519, 1.616, 4.931], [-7.596, 4.223, 5.034], [-4.56, 4.223, 5.033], [-1.516, 4.223, 5.033], [-3.038, 3.042, 6.851], [-6.081, 3.038, 6.86], [-9.11, 3.038, 6.86], [-3.038, 5.625, 6.944], [-9.113, 5.63, 6.954], [-6.078, 5.63, 6.954], [-4.56, 4.427, 7.052], [-1.516, 4.427, 7.052], [-7.596, 4.427, 7.059], [-3.038, 1.436, 7.783], [-9.106, 1.437, 7.809], [-6.085, 1.437, 7.809], [-1.523, 1.486, 8.806], [-4.553, 1.486, 8.806], [-7.595, 1.47, 8.842], [-4.557, 4.3, 8.996], [-1.519, 4.3, 8.996], [-7.596, 4.307, 9.009], [-3.038, 4.33, 10.047], [-0.004, 4.314, 10.062], [-6.073, 4.314, 10.062], [-1.511, 1.436, 10.702], [-4.565, 1.436, 10.702], [-7.595, 1.409, 10.764], [-3.038, 0.195, 10.86], [-0.027, 0.166, 10.893], [-6.048, 0.166, 10.892], [-3.038, 2.719, 11.013], [-0.005, 2.693, 10.988], [-6.071, 2.693, 10.988], [-7.591, 0.224, 13.822], [-3.03, 0.207, 13.941], [-7.587, 3.123, 13.856], [-3.034, 3.114, 13.729], [-0.757, 1.672, 14.816], [-5.306, 1.67, 14.816], [-0.743, 4.561, 14.824], [-5.32, 4.562, 14.824], [-7.588, 1.651, 16.505], [-3.033, 1.664, 16.541], [-3.032, 4.523, 16.528], [-7.588, 4.534, 16.55], [-0.76, 0.2, 17.469], [-5.303, 0.201, 17.47], [-0.743, 3.105, 17.657], [-5.32, 3.106, 17.667], [-3.03, 0.222, 19.42], [-7.59, 0.219, 19.363], [-3.031, 3.12, 19.656], [-7.589, 3.119, 19.706], [-0.75, 4.603, 20.598], [-5.313, 4.604, 20.603], [-0.748, 1.64, 20.614], [-5.314, 1.639, 20.619], [-3.03, 4.527, 22.308], [-7.59, 4.538, 22.326], [-3.03, 1.692, 22.304], [-7.59, 1.69, 22.324], [-0.759, 0.206, 23.232], [-5.304, 0.206, 23.242], [-0.743, 3.107, 23.551], [-5.318, 3.106, 23.537], [-3.03, 0.217, 25.267], [-7.59, 0.207, 25.279], [-3.033, 3.12, 25.451], [-7.587, 3.11, 25.48]]}}], "notes_on_the_results": {"notes": ["the valence edge is the highest level on the k-mesh, without spin–orbit coupling, so the gap and the hole barrier may be a little over this method's converged values"]}, "run_times": ["structure search with the learned potential PET-MAD (168 atoms): 925 s on 16 vCPUs (AMD EPYC).", "r²SCAN relaxation (168 atoms): 303 s on 16 vCPUs (AMD EPYC).", "r²SCAN single point (168 atoms): 1,025 s on 16 vCPUs (AMD EPYC)."]}